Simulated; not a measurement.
{"formula": "ZrCoAs", "space_group": "Pnma", "property": "phonon-limited electrical resistivity", "method": {"name": "An attempt at harmonic phonons and their coupling to the electrons by linear response in r²SCAN, without spin–orbit coupling, and then at the Boltzmann equation, whose result our own script scales to the converged plasma energy", "program": "dft", "known_error": "In our tests it gave 0.35 to 1.6 times the measured resistivities of 37 compounds, and typically 0.85 times."}, "notes": ["The remaining notes are on the crystal's structure and ground state.", "r²SCAN puts the magnetic metals Cr, Fe and Co too low in energy beside many of their compounds, so one that has been made can seem unstable, most of all where that element is among its competing phases."], "caution": "Some of these results are doubtful; see the notes after them.", "values": {"resistivity_300K_microohm_cm": null}, "structure": {"cell": {"a": 6.517, "b": 3.842, "c": 7.223}, "sites": [["Zr", "4c", 0.0158, 0.25, 0.1891], ["Co", "4c", 0.137, 0.25, 0.5628], ["As", "4c", 0.271, 0.25, 0.888]], "relaxed_in": "r²SCAN", "starting_structure": "a calculated one from the Materials Cloud three-dimensional crystals database, as copied in the data set Massive Atomic Diversity"}, "ground_state": {"method": "r²SCAN", "program": "dft", "energy_above_hull_meV_per_atom": 35, "magnetic_order": "antiferromagnetic", "kind_of_order_is_decided_in_this_method": false}, "notes_on_the_results": {"notes": ["No value is given. The ground state has moments, which a run in PBEsol didn't keep, and this calculation is of the crystal without them.", "It is a semimetal or a poor metal, with a plasma energy of 0.8 eV in r²SCAN, whose few carriers depend too much on the functional and the mesh. The run's numbers follow all the same. They may be far off.", "The DFT code relaxed the crystal again in r²SCAN, where its volume is 0.3% smaller. Linear response gave its harmonic phonons and their coupling to the electrons, on a mesh that stands for a supercell 11 Å wide. The electrons' smearing of 0.4 eV, with which the phonons were calculated, can hide a weak charge-density wave. For the sums over the Fermi surface, the phonons and their coupling were interpolated onto a much denser mesh.", "By the Boltzmann equation, phonons give a perfect crystal 75.3 μΩ cm at 300 K, as the inverse of its mean conductivity. It is 108 along a, 58.0 along b and 74.7 along c.", "Carriers, in r²SCAN: a plasma energy of 0.84 eV, 0.07 states per eV per atom at the Fermi level, and a root mean square speed of 0.25 × 10⁶ m/s. The plasma energy is a root mean square over directions. It is 0.728 along a, 0.966 along b and 0.818 along c. The density of states is averaged over much less than 0.1 eV, and a mean over that range differs from it.", "Scattering: λ = 0.05, and λ_tr = 0.05 with each collision counted by how much it turns the current. Half of λ_tr comes from phonons under 22.1 meV. The lifetime, by Drude's formula, is 91.4 fs.", "In μΩ cm, the resistivity is 1207 λ_tr over the square of the plasma energy in eV, times 0.94 for how fully 300 K excites the phonons, and times 0.99 for the rest: the current favours the states that scatter least, and the bands change within kT of the Fermi level. With only the temperature and the phonons' excitation changed, as in Ziman's formula, it rises by 0.377% per K at 300 K, and falls to 8.94 μΩ cm at 77 K, where that formula errs high. Half of the resistivity at 77 K comes from phonons under 21.2 meV.", "The mean free path, weighted by the current, is 25.1 nm. A square wire 8 nm wide along b, the best of three directions at right angles, would have 186 μΩ cm, if its walls scatter every electron diffusely. Wires in other directions may differ: in our two tests on cubic metals, they gave up to 7% more in NiAl, and about twice as much in ReO₃.", "By Drude's formula, the resistivity is scaled from the plasma energy on the Fermi surface's mesh to the converged one. The mean free path isn't scaled, and its change with the mesh isn't given. With an eighth of the points on the mesh for the Fermi surface, the resistivity comes out 4% lower, and changes by up to 5% along single directions, and the wire's differs by 2%. The full mesh's density of states is within 3% of the converged one. The phonons' own mesh wasn't refined. At q = (0, 0, 0.5), q = (0, 0.5, 0), q = (0, 0.5, 0.5), q = (0.5, 0, 0.5), q = (0.5, 0.5, 0) and q = (0.5, 0.5, 0.5) in the reciprocal axes of the cell that is given, where a distortion would double the primitive cell, the phonons are merely interpolated, so an instability there could be missed.", "The remaining notes are on the crystal's structure and ground state.", "The crystal lies 35 meV per atom above another structure of this formula, one built by analogy with a form of ZrIrAs, in space group F-43m.", "The magnetic order is undecided, since the lowest states are too close to rank with confidence. DFT often gives a metal weak moments that the real one lacks, so this one's may not be real.", "The ground state's bands, in r²SCAN, touch or overlap only slightly, and that functional can close a real gap."]}, "run_times": {"this_property": ["r²SCAN single point, 2 runs (12 atoms): 6 s (54 k-points) and 30 s (500 k-points) on 4 vCPUs (Intel Xeon).", "r²SCAN relaxation (12 atoms, 224 k-points, 5 steps): 7 s on 16 vCPUs (AMD EPYC).", "r²SCAN DFPT electron–phonon coupling with its ground state, Boltzmann resistivity and Eliashberg equations (12 atoms, 324 k-points, 12-point q-mesh, 6,144-point fine k- and q-mesh): 61 min on 60 vCPUs (Intel Xeon).", "Together these used 61 vCPU-hours."]}}